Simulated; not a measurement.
{"formula": "Mg3In", "space_group": "R-3m", "property": "Bader charges", "method": {"name": "r²SCAN, with Bader's analysis of the density", "program": "our DFT code", "known_error": "In our tests on over 100 crystals, our DFT code's and VASP's mean charges of an element differed by 0.01 e in the median, and by about 0.3 e at most, in perchlorates, where our DFT code's match a calculation with all the electrons."}, "notes": ["Sites are numbered by element in the order of the structure's list, and are given only where an element's atoms differ by 0.05 e or more.", "A Bader charge is not an oxidation state: in a salt it's usually smaller, and in an alloy it also counts how the atoms share the space.", "Our own script averages the atoms' charges, and gives any maximum of the density on a bond between two like atoms of a non-metal or metalloid to those atoms.", "Electrons between the atoms, as in an electride, count as an atom's unless the density has a maximum there."], "values": {"mean_charges_e": {"Mg": 1.15, "In": -3.44}, "charges_of_unlike_sites_e": {"Mg1": 1.18, "Mg2": 1.11, "In1": -3.42, "In2": -3.47}, "mean_basin_volumes_Å3": {"Mg": 10.8, "In": 56.4}}, "structure": {"cell": {"a": 6.329, "c": 30.712}, "sites": [["Mg", "18h", 0.1667, 0.8333, 0.2083], ["Mg", "18h", 0.1665, 0.8335, 0.625], ["In", "6c", 0, 0, 0.1255], ["In", "6c", 0, 0, 0.2908]], "relaxed_in": "r²SCAN", "starting_structure": "a calculated one from the Materials Project"}, "ground_state": {"method": "r²SCAN", "program": "our DFT code", "energy_above_hull_meV_per_atom": 0, "magnetic_order": "none"}, "run_times": {"this_property": ["Our DFT code, r²SCAN single point with Bader charges (16 atoms, 256 k-points): 11 s on 16 vCPUs (AMD EPYC)."]}}